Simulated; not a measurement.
{"formula": "TiV4Ir5", "space_group": "Pmma", "property": "magnetic ground state among collinear orders", "method": {"name": "r²SCAN", "program": "dft", "known_error": "On metals of V to Ni other than oxides and halides in our tests, it told rightly whether a magnet has a net moment or is an antiferromagnet in 82 of 96, made strong magnets' net moments 14% too large on average, and gave moments to 13 of 22 that have no magnetic order. Its competing phases and elements may have used any of our builds. Put on one zero, their energies agreed within 0.13 meV per atom in nine of ten, but about one magnetic run in fifty ended in another state."}, "notes": ["The moments are spins alone, and a site's is that within a sphere whose radius is about 0.4 of its atom's shortest bond.", "A label such as Ti2 counts that element's sites, in the structure's order.", "The values with spin–orbit coupling rest on a further run, with no atom moved and the spins started along c. All the others leave it out.", "The polarisation is averaged over about 0.1 eV.", "Moments that are too large can reverse the polarisation's sign, as they do in iron.", "In our tests r²SCAN made most magnetic metals' net moments too large, a few by over half. A weak moment can be several times too large, and even a large one may not be real."], "caution": "Some of these results are doubtful; see the notes after them.", "values": {"magnetic_order": "ferrimagnetic", "kind_of_order_is_decided_in_this_method": false, "net_moment_μB_per_formula_unit": 0.72, "magnetisation_T": 0.06, "site_moments_μB": {"Ti2": 0.09, "Ti1": 0.59, "V4": 0.73, "V3": -0.45, "Ir1": 0.03}, "spin_polarisation_at_fermi_level_percent": 15, "with_spin_orbit": {"sizes_of_spin_moments_μB": {"Ti": {"from": 0.09, "to": 0.59}, "V": {"from": 0.0, "to": 0.72}}, "net_spin_moment_μB_per_formula_unit": 0.73}, "without_it_on_the_same_k_points": {"sizes_of_spin_moments_μB": {"Ti": {"from": 0.09, "to": 0.59}, "V": {"from": 0.01, "to": 0.73}}, "net_spin_moment_μB_per_formula_unit": 0.7}, "list_of_orders": [{"order": "spins opposed in none of the V–V pairs at 2.79 Å, 1/3 at 3.58 Å and all of the Ti–V pairs at 3.64 Å (0.8 μB on V)", "energy_meV_per_magnetic_atom": -12.8}, {"order": "spins opposed in none of the V–V pairs at 2.79 Å, all at 3.58 Å and all of the Ti–V pairs at 3.64 Å (0.8 μB on V)", "energy_meV_per_magnetic_atom": -9.4}, {"order": "Ti opposed to V (spins opposed in none of the V–V pairs at 2.79 Å, none at 3.58 Å and all of the Ti–V pairs at 3.64 Å) (0.8 μB on V)", "energy_meV_per_magnetic_atom": -7.6}, {"order": "parallel spins (0.7 μB on V)", "energy_meV_per_magnetic_atom": 0}]}, "structure": {"cell": {"a": 4.013, "b": 17.713, "c": 7.839}, "sites": [["Ti", "2e", 0.25, 0, 0.1004], ["Ti", "2e", 0.25, 0, 0.6494], ["V", "4k", 0.25, 0.1998, 0.5973], ["V", "4k", 0.25, 0.2006, 0.1553], ["V", "4k", 0.25, 0.3971, 0.1089], ["V", "4k", 0.25, 0.4015, 0.6385], ["Ir", "2f", 0.25, 0.5, 0.3751], ["Ir", "2f", 0.25, 0.5, 0.876], ["Ir", "4k", 0.25, 0.0936, 0.3748], ["Ir", "4k", 0.25, 0.1141, 0.8762], ["Ir", "4k", 0.25, 0.2896, 0.8758], ["Ir", "4k", 0.25, 0.307, 0.3753]], "relaxed_in": "r²SCAN", "starting_structure": "a calculated one from the Alexandria database"}, "ground_state": {"method": "r²SCAN", "program": "dft", "energy_above_hull_meV_per_atom": 50}, "notes_on_the_results": {"notes": ["By their coarse meshes of k-points, the list's energies can be several meV off.", "The crystal's relaxation began in space group P4/mmm with 10 atoms in the primitive cell, and didn't keep that symmetry.", "The magnetic order is undecided, since the lowest states are too close to rank with confidence. One of them has a net moment of 1.2 μB per formula unit, and the values are for another. Spins are parallel out to 2.63 Å, and opposed in all of the V3–V4 pairs at 2.82 Å and in none of the V4–V4 pairs at 2.96 Å.", "This is the lowest state found from 32 collinear starts. The list's distances and energies, per magnetic atom, are from rougher runs with fewer k-points, on the structure relaxed from parallel spins. The order that ends lowest has half of V–V at 2.79 Å and none at 3.58 Å opposed. With the two compared states relaxed and with the full k-points, this state lies 60 meV per magnetic atom below parallel spins. The order that is lowest in the list ends 52 meV per magnetic atom above this one. The list leaves out further states, from −6.1 up. The atoms that count as magnetic here are half of the Ti and half of the V.", "This order ends lower than any in the list, after a relaxation that strains the crystal by up to 1.8% and shifts atoms by up to 0.24 Å."]}}